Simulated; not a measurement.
{"formula": "C8H24MnN2Se10Sn4", "space_group": "I-4", "property": "Bader charges", "method": {"name": "r²SCAN+rVV10, with Bader's analysis of the density", "program": "our DFT code", "known_error": "In our tests on over 100 crystals, our DFT code's and VASP's mean charges of an element differed by 0.01 e in the median, and by about 0.3 e at most, in perchlorates, where our DFT code's match a calculation with all the electrons."}, "notes": ["Sites are numbered by element in the order of the structure's list, and are given only where an element's atoms differ by 0.05 e or more.", "A Bader charge is not an oxidation state: in a salt it's usually smaller, and in an alloy it also counts how the atoms share the space.", "Our own script averages the atoms' charges, and gives any maximum of the density on a bond between two like atoms of a non-metal or metalloid to those atoms.", "The values leave out spin–orbit coupling.", "The remaining notes are on the crystal's structure and ground state.", "Without a U, the gap in r²SCAN+rVV10 of a compound with moments on an open d shell can be several times too narrow.", "r²SCAN+rVV10 can choose the wrong magnetic order, or give one to a crystal that really has none."], "values": {"mean_charges_e": {"N": -1.06, "H": 0.08, "Mn": 1.12, "Sn": 1.27, "C": 0.23, "Se": -0.78}, "charges_of_unlike_sites_e": {"Se1": -0.7, "Se2": -0.73, "Se3": -0.86}, "mean_basin_volumes_Å3": {"N": 7.3, "H": 6.3, "Mn": 15.8, "Sn": 21.0, "C": 9.3, "Se": 39.9}}, "structure": {"cell": {"a": 9.835, "c": 15.335}, "sites": [["N", "2a", 0, 0, 0], ["N", "2c", 0, 0.5, 0.25], ["H", "8g", 0.0284, 0.149, 0.0961], ["H", "8g", 0.0512, 0.3611, 0.1517], ["H", "8g", 0.0585, 0.7046, 0.2355], ["H", "8g", 0.0699, 0.1353, 0.9028], ["H", "8g", 0.0908, 0.3752, 0.3453], ["H", "8g", 0.095, 0.8087, 0.0143], ["Mn", "2b", 0, 0, 0.5], ["Sn", "8g", 0.0829, 0.3117, 0.6567], ["C", "8g", 0.0361, 0.6182, 0.1934], ["C", "8g", 0.0549, 0.8887, 0.0562], ["Se", "4f", 0, 0.5, 0.5547], ["Se", "8g", 0.1101, 0.7832, 0.7485], ["Se", "8g", 0.1293, 0.8069, 0.4292]], "relaxed_in": "r²SCAN+rVV10", "starting_structure": "a measured one from the Crystallography Open Database"}, "ground_state": {"method": "r²SCAN+rVV10", "program": "our DFT code", "energy_above_hull_meV_per_atom": 66, "magnetic_order": "antiferromagnetic"}, "notes_on_the_results": {"notes": ["The remaining notes are on the crystal's structure and ground state.", "The spins lie 9.8 Å or more apart and hardly couple, so they would be paramagnetic at all but the lowest temperatures."]}, "run_times": {"this_property": ["Our DFT code, r²SCAN+rVV10 single point with Bader charges (98 atoms, 32 k-points, spin-polarised): 5.5 min on 16 vCPUs (AMD EPYC)."]}}